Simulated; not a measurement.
{"formula": "As2Se3", "space_group": "P-1", "property": "point defect", "of": {"defect": "Sn on As's site", "site": ["As", "2i", 0.0573, 0.1292, 0.1643]}, "method": {"name": "HSE06 supercell at one k-point, with the atoms held where r²SCAN+rVV10 left them after a search in PBEsol, and corrected for its size", "program": "VASP 6.6.1, with our DFT code for the band gap and the permittivities, and pydefect 0.10.1 for the correction"}, "notes": ["Only the nearest neighbours are listed, so longer bonds may be left out.", "The remaining notes are on the crystal's structure and ground state.", "The gap in r²SCAN+rVV10 is typically 20 to 30% too narrow, by our tests."], "caution": "Some of these results are doubtful; see the notes after them.", "structure": {"cell": {"a": 6.063, "b": 9.103, "c": 10.547, "alpha": 102.12, "beta": 102.63, "gamma": 89.73}, "sites": [["As", "2i", 0.0573, 0.1292, 0.1643], ["As", "2i", 0.1786, 0.8173, 0.3373], ["As", "2i", 0.3925, 0.6878, 0.6667], ["As", "2i", 0.3942, 0.3701, 0.8275], ["Se", "2i", 0.0545, 0.2848, 0.8804], ["Se", "2i", 0.0854, 0.0779, 0.3829], ["Se", "2i", 0.2316, 0.3792, 0.2438], ["Se", "2i", 0.2604, 0.4275, 0.6104], ["Se", "2i", 0.3219, 0.7824, 0.8853], ["Se", "2i", 0.4955, 0.881, 0.2551]], "relaxed_in": "r²SCAN+rVV10", "starting_structure": "a guess, made by putting other elements into another crystal's structure, and relaxing or resizing it with learned potentials"}, "values": {"host_band_gap_eV": 1.9, "stable_charges": [0, -1], "further_charges_may_be_stable": true, "transition_levels": [{"charges": "0/-1", "above_valence_band_eV": 0.54, "below_conduction_band_eV": 1.36}]}, "ground_state": {"method": "r²SCAN+rVV10", "program": "our DFT code", "energy_above_hull_meV_per_atom": 21, "magnetic_order": "none"}, "notes_on_the_results": {"notes": ["Charges from +1 to −1 were calculated, in a supercell of 60 atoms whose images lie 11.0 Å apart. There, at one mean-value k-point, away from Γ, VASP relaxed eleven defect structures with PBEsol, and then, with r²SCAN+rVV10, the best at each charge that the defect held. A relaxation stops, often at its first step in the second functional, once it is predicted to gain under 4 meV more in the first or 8 meV in the second, and that gain is counted. One that runs out of steps may have up to 50 meV left. The size correction (after Kumagai and Oba) uses a static permittivity of 7.2 to 10.2 by axis. Of three sites it is on the one that is lowest at a charge of −1, by 0.06 and 0.12 eV in PBEsol. Its other charges were started only there, and on another site its levels may differ. Of the four sites that As has, only three were calculated.", "VASP then ran HSE06 on four of the defect's structures and on the perfect cell, with the atoms held. Those are the states that were stable in r²SCAN or might become so, and the hybrid hasn't tested any other charge. The valence-band top is the perfect cell's highest level, moved by r²SCAN's step from its k-point to the true top, and the gap of 1.9 eV is HSE06's by our DFT code.", "A carrier is widely spread in the hybrid. In so small a cell its exchange with itself and the size correction then make its level too deep, so that isn't settled.", "A charge of +1 isn't counted, since its last carriers are probably the band's own, which only so small a cell holds near the defect.", "As the Fermi level rises through the gap, the defect's charge seems to go from +1 to 0, then −1. (+1/0) isn't settled, and came out 0.08 eV above the valence-band top and 1.82 eV below the conduction-band bottom. (0/−1) lies 0.54 eV above the valence-band top and 1.36 eV below the conduction-band bottom.", "Counting from the valence-band top, the study from r²SCAN+rVV10's energies, in the same gap, has (0/−1) at 0.54 eV.", "At a charge of −1, it has 3 Se at 2.71 Å, where As had 3 Se at 2.42 Å, and lies 0.3 Å off the site. At a charge of 0, with one unpaired electron and 51% of the atoms' spin on one Sn and two Se, it has 3 Se at 2.65 Å, where As had 3 Se at 2.42 Å. At a charge of +1, it has 3 Se at 2.61 Å, where As had 3 Se at 2.42 Å, and lies 0.3 Å off the site.", "At a charge of +1 a carrier has a wide orbital, which in so small a cell gains up to 0.08 eV too much by exchange with itself, so it may be bound that much less.", "The remaining notes are on the crystal's structure and ground state.", "The crystal lies 21 meV per atom above another structure of this formula, a measured one (COD 9011471) in space group P2_1/c."], "on_the_method": {"known_error": "Twenty donors' levels were 0.13 eV from measured ones on average, but the eight deeper than 0.1 eV were 0.3 off and the worst 1.2."}}, "run_times": {"this_property": ["Our DFT code, r²SCAN single point (20 atoms, 24 k-points): 25 s on 4 vCPUs (AMD EPYC).", "Our DFT code, r²SCAN single point (20 atoms, 72 k-points): 20 s on 16 vCPUs (AMD EPYC).", "Our DFT code, r²SCAN single point with band energies, 3 runs (20 atoms, 24 k-points): from 15 s (bands at 15 k-points) to 26 s (bands at 84 k-points) on 16 vCPUs (AMD EPYC), summing to 61 s.", "Our DFT code, HSE06 single point with band energies (20 atoms, 30 k-points, bands at 4 k-points): 6.8 min on 32 vCPUs (Intel Xeon).", "Our DFT code, r²SCAN single point with band energies (20 atoms, 45 k-points, bands at 4 k-points): 17 s on 16 vCPUs (Intel Xeon).", "Our DFT code, r²SCAN DFPT Γ-point phonons, permittivity and Born charges with their ground state (20 atoms, 36 k-points, further k-points of its own for the field's response): 4.5 min on 16 vCPUs (Intel Xeon).", "pydefect, finite-size charge corrections, 15 runs: 2 to 3 s each on 4 vCPUs (AMD EPYC), summing to 35 s.", "Its runs, timed or not, include those on the perfect crystal, and the semilocal search for the defect's structures."]}}